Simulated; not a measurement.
{"material": "amorphous Al₈₅Nb₁₅ oxide", "family": "optical oxide films and glasses", "design": {"base": "Al", "second": "Nb", "second_percent": 15, "third": null, "third_percent": 0, "fourth": null, "fourth_percent": 0}, "nominal_atomic_percent": {"Al": 32.08, "Nb": 5.66, "O": 62.26}, "method": "One cell of this glass, which learned potentials quenched from the melt and DFT then relaxed. One cell's values scatter about the glass's. Springs kept the hot anions from pairing. So fast a quench leaves more disorder than a real glass has, and the composition may really crystallise or unmix. VASP then calculated the cells in r²SCAN+rVV10 at one k-point, without spin. A cell counts as relaxed if no force is over 0.15 eV/Å. A learned potential proposes how the ions follow a strain or a field, and directions in which it slides are pinned. That can leave one cell's modulus a fifth too high. The moduli are Voigt's averages, an upper bound. Neighbours are counted within 1.32 times the cation's usual distance to its three nearest anions, and their means are over the cations. The mean bond length averages each kind of bond's median. The formation energy is from the elements' crystals and molecules, whose runs had their own cutoff and k-meshes, with no correction. The electrons' responses are plain r²SCAN's. The spectrum is of independent electrons on a finer mesh, with the empty bands raised by HSE06's shift. Tauc's line is fitted where α is 30,000 to 200,000 per cm, and no gap is given where it ends well below the cells' lowest transitions. The index is at 633 nm, from ε∞ in a finite field, with that spectrum's dispersion.", "check_against_measurements": {"summary": "Against measurements on dense films and bulk glasses of oxides and oxynitrides, this method's mean error, and its root-mean-square error in a change, were: density 1% low and 5% (45 cases); Young's modulus 18% low and 21% (29 cases); index 1% high and 3% (34 cases); dielectric constant κ 3% low and 37% (76 cases); Tauc gap 13% low and 23% (31 cases, and 1 with no value). Over amorphous materials of all sorts, they were 1% high and 2% for 50 bond lengths, and 1% high and 13% for 53 coordination numbers. No formation energy or thermal conductivity was compared.", "properties": {"density": {"bar": "met", "least_change_taken_as_resolved": "12%"}, "Young's modulus": {"bar": "missed, with an error in a change of 21% (23% among films), against a bar of 11% and 64% for predicting no change", "least_change_taken_as_resolved": "26%"}, "refractive index": {"bar": "missed, with an error in a change of 4.1% among films, against a bar of 3.5% and 19% for predicting no change", "least_change_taken_as_resolved": "7%"}, "dielectric constant κ": {"bar": "missed, with an error in a change of 37% (45% among films), against a bar of 15% and 90% for predicting no change", "least_change_taken_as_resolved": "57%"}, "Tauc gap": {"bar": "missed, with an error in a change of 23%, against a bar of 9% and 39% for predicting no change", "least_change_taken_as_resolved": "26%"}, "mean bond length": {"bar": "missed, with an error in a change of 2.7% among films, against a bar of 2% and 22% for predicting no change", "least_change_taken_as_resolved": "4%"}, "mean coordination number": {"bar": "missed, with an error in a change of 13% (15% among films), against a bar of 10% and 69% for predicting no change", "least_change_taken_as_resolved": "17%"}}}, "atoms_in_the_cell": {"Al": 32, "Nb": 6, "O": 63}, "density_g_per_cm3": 3.728, "youngs_modulus_gpa": 161.309, "mean_coordination": 4.974, "mean_bond_length_angstrom": 1.854, "formation_energy_ev_per_atom": -3.149, "static_dielectric_constant": 12.664, "refractive_index": 1.83, "tauc_gap_ev": 4.527, "bulk_modulus_gpa": 117.893, "shear_modulus_gpa": 63.41, "electronic_dielectric_constant": 3.26, "hse06_gap_between_levels_at_gamma_ev": 4.181, "failures": [], "structure_from_the_learned_potential": {"cubic_cell_side_angstrom": 10.306, "positions_angstrom": {"Al": [[1.628, 3.273, 0.69], [7.461, 8.784, 1.725], [0.31, 5.169, 2.651], [6.658, 1.259, 8.897], [2.512, 4.893, 8.249], [0.036, 10.012, 4.557], [2.101, 9.877, 7.122], [2.443, 3.556, 3.417], [7.891, 1.597, 3.928], [10.16, 5.635, 9.852], [8.548, 9.422, 7.22], [2.517, 0.916, 4.139], [3.828, 8.225, 5.205], [1.212, 8.573, 9.845], [7.12, 1.302, 1.374], [0.419, 1.158, 8.779], [8.602, 5.195, 5.179], [3.978, 1.721, 1.389], [5.172, 3.456, 7.424], [7.464, 3.845, 9.736], [4.317, 5.214, 5.283], [6.211, 7.368, 3.871], [5.981, 6.789, 10.242], [0.295, 2.379, 5.657], [3.867, 7.88, 8.232], [5.059, 9.844, 3.195], [9.594, 4.086, 7.482], [8.042, 5.949, 1.933], [5.12, 9.699, 0.184], [3.536, 1.812, 8.754], [9.098, 7.739, 4.473], [1.823, 8.198, 2.694]], "Nb": [[5.902, 4.024, 2.731], [10.168, 0.823, 1.496], [6.782, 6.399, 7.205], [5.503, 0.396, 6.014], [1.283, 5.91, 5.799], [2.882, 6.082, 0.75]], "O": [[1.506, 0.042, 5.509], [9.04, 5.429, 3.476], [1.874, 2.486, 4.855], [6.512, 3.0, 8.41], [0.882, 3.507, 2.32], [1.515, 4.743, 9.947], [8.974, 9.198, 5.475], [3.71, 3.592, 8.445], [2.982, 5.028, 6.443], [0.2, 7.255, 9.517], [9.064, 4.419, 9.165], [4.936, 0.832, 9.41], [4.547, 6.751, 4.506], [3.002, 1.997, 2.759], [6.44, 5.786, 2.97], [7.148, 3.299, 3.82], [2.232, 7.487, 5.833], [7.137, 4.481, 1.091], [4.267, 4.092, 3.875], [8.665, 1.845, 2.226], [9.501, 1.327, 4.723], [9.923, 4.008, 5.595], [5.599, 2.445, 1.548], [0.984, 0.408, 2.981], [7.703, 1.988, 10.135], [0.332, 8.388, 3.711], [6.878, 1.338, 5.396], [4.304, 0.031, 1.589], [5.606, 4.664, 6.295], [7.011, 0.076, 7.618], [5.748, 8.408, 2.398], [3.048, 4.358, 1.563], [2.905, 2.148, 0.103], [9.088, 9.667, 1.623], [0.68, 10.202, 10.247], [7.315, 6.623, 5.231], [7.84, 7.825, 7.659], [2.111, 1.063, 8.081], [5.628, 8.974, 4.875], [9.651, 5.594, 1.205], [6.478, 5.609, 9.0], [3.834, 9.371, 6.683], [3.203, 6.344, 9.036], [1.615, 6.431, 2.266], [4.673, 6.242, 0.992], [5.034, 7.133, 7.105], [7.452, 7.236, 0.751], [10.035, 10.074, 7.859], [4.632, 1.756, 7.051], [4.325, 0.751, 4.493], [0.812, 5.16, 7.603], [8.096, 4.9, 6.871], [0.285, 2.215, 0.03], [6.759, 0.475, 2.977], [9.825, 6.584, 5.61], [5.051, 8.224, 9.563], [2.339, 8.203, 0.918], [7.981, 7.798, 3.149], [6.817, 10.02, 0.486], [3.145, 8.984, 3.666], [1.614, 5.066, 4.174], [2.315, 8.739, 8.473], [10.238, 2.408, 7.47]]}}, "structure_relaxed_by_dft": {"cubic_cell_side_angstrom": 10.266, "positions_angstrom": {"Al": [[1.658, 3.279, 0.695], [7.429, 8.766, 1.672], [0.344, 5.182, 2.666], [6.68, 1.184, 8.923], [2.524, 4.87, 8.2], [10.257, 9.868, 4.5], [1.921, 9.795, 7.107], [2.416, 3.537, 3.434], [7.859, 1.647, 3.973], [10.124, 5.597, 9.818], [8.58, 9.322, 7.14], [2.486, 0.877, 4.118], [3.779, 8.219, 5.186], [1.182, 8.552, 9.814], [7.12, 1.317, 1.405], [0.41, 1.135, 8.74], [8.337, 4.844, 5.018], [3.975, 1.768, 1.397], [5.18, 3.433, 7.418], [7.44, 3.831, 9.701], [4.303, 5.224, 5.274], [6.175, 7.391, 3.853], [5.954, 6.77, 10.14], [0.279, 2.289, 5.644], [3.852, 7.892, 8.142], [5.036, 9.852, 3.193], [9.532, 4.041, 7.415], [8.031, 6.03, 1.92], [5.057, 9.658, 0.192], [3.522, 1.788, 8.701], [9.036, 7.494, 4.438], [1.817, 8.179, 2.665]], "Nb": [[5.94, 4.048, 2.749], [10.098, 0.92, 1.507], [6.793, 6.344, 7.15], [5.477, 0.406, 6.016], [1.243, 5.909, 5.793], [2.895, 6.066, 0.72]], "O": [[1.466, 0.008, 5.447], [9.074, 5.585, 3.54], [1.858, 2.456, 4.855], [6.494, 2.934, 8.418], [0.865, 3.492, 2.314], [1.527, 4.747, 9.913], [8.894, 9.051, 5.393], [3.719, 3.58, 8.434], [2.987, 5.033, 6.423], [0.201, 7.214, 9.48], [9.027, 4.407, 9.112], [4.918, 0.806, 9.349], [4.518, 6.753, 4.473], [2.987, 1.995, 2.764], [6.397, 5.815, 2.925], [7.289, 3.515, 3.989], [2.221, 7.492, 5.847], [7.145, 4.473, 1.123], [4.295, 4.096, 3.847], [8.608, 1.957, 2.285], [9.441, 1.237, 4.716], [9.813, 3.895, 5.514], [5.604, 2.484, 1.576], [0.97, 0.374, 2.939], [7.743, 1.979, 10.133], [0.321, 8.263, 3.669], [6.819, 1.424, 5.415], [4.291, 0.08, 1.596], [5.591, 4.613, 6.251], [7.088, 0.064, 7.597], [5.728, 8.428, 2.365], [3.051, 4.328, 1.555], [2.903, 2.131, 0.099], [8.969, 9.747, 1.677], [0.535, 10.155, 10.186], [7.285, 6.546, 5.167], [7.85, 7.754, 7.639], [2.085, 1.06, 8.038], [5.62, 8.957, 4.848], [9.617, 5.576, 1.222], [6.462, 5.536, 8.959], [3.8, 9.329, 6.68], [3.205, 6.336, 8.975], [1.649, 6.411, 2.236], [4.685, 6.225, 0.975], [5.052, 7.093, 7.067], [7.424, 7.241, 0.68], [10.16, 9.937, 7.696], [4.592, 1.754, 7.03], [4.302, 0.757, 4.502], [0.82, 5.037, 7.551], [8.019, 4.794, 6.802], [0.313, 2.231, 0.027], [6.698, 0.567, 3.011], [9.807, 6.582, 5.766], [5.036, 8.206, 9.497], [2.34, 8.204, 0.9], [7.946, 7.752, 3.073], [6.762, 10.026, 0.466], [3.126, 8.989, 3.642], [1.594, 5.046, 4.158], [2.3, 8.714, 8.47], [10.119, 2.337, 7.443]]}}, "run_times": ["melt and quench on the learned potential PET-MAD-S 1.6 (with VASP's single points, to correct its pressure), 6 runs (100 to 101 atoms): 5,483 to 7,530 s each on 4 vCPUs (AMD EPYC).", "r²SCAN+rVV10 relaxation in VASP, 6 runs (100 to 101 atoms): 255 to 521 s each on 16 vCPUs (AMD EPYC, Intel Xeon).", "r²SCAN response to a field in VASP, 4 runs (100 to 101 atoms): 921 to 1,484 s each on 16 vCPUs (AMD EPYC).", "r²SCAN+rVV10 force constants in VASP, 4 runs (100 to 101 atoms): 403 to 624 s each on 16 vCPUs (AMD EPYC, Intel Xeon).", "r²SCAN+rVV10 elastic constants in VASP, 6 runs (100 to 101 atoms): 590 to 914 s each on 16 vCPUs (AMD EPYC, Intel Xeon).", "HSE06 levels in VASP, 4 runs (100 to 101 atoms): 111 to 301 s each on 16 vCPUs (AMD EPYC, Intel Xeon).", "r²SCAN optical spectrum in VASP, 4 runs (100 to 101 atoms): 415 to 600 s each on 16 vCPUs (AMD EPYC, Intel Xeon)."]}